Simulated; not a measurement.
{"formula": "Li2MnSiS4", "space_group": "I-4", "property": "band gap", "method": {"name": "HSE06, without phonons or spin–orbit coupling", "program": "dft", "known_error": "In our tests on eight chalcogenides of divalent manganese, HSE06 missed the measured gap by 0.3 eV on average, and was about 1 eV too narrow in the one oxide."}, "notes": ["Whether the gap is direct is judged in the zone of the magnetic cell, which is twice as large as the crystal's primitive cell and folds its bands.", "Excitations within a partly filled d shell can absorb light far below this gap.", "The remaining notes are on the crystal's structure and ground state.", "r²SCAN can choose the wrong magnetic order, or give one to a crystal that really has none."], "caution": "The crystal's structure or ground state is in some doubt; see the notes after the results.", "values": {"band_gap_eV": 3.86, "gap_type": "indirect", "least_direct_gap_eV": 4.05}, "structure": {"cell": {"a": 5.568, "c": 10.337}, "sites": [["Li", "2a", 0, 0, 0], ["Li", "2c", 0, 0.5, 0.25], ["Mn", "2b", 0, 0, 0.5], ["Si", "2d", 0, 0.5, 0.75], ["S", "8g", 0.223, 0.2769, 0.6326]], "relaxed_in": "r²SCAN", "starting_structure": "a calculated one, made by putting other elements into a structure from the Materials Project or the Crystallography Open Database and relaxing it with the learned potential PET-OMat"}, "ground_state": {"method": "r²SCAN", "program": "dft", "energy_above_hull_meV_per_atom": 6, "band_gap_eV": 2.79, "magnetic_order": "antiferromagnetic"}, "notes_on_the_results": {"notes": ["The remaining notes are on the crystal's structure and ground state.", "The crystal lies 6 meV per atom above another structure of this formula, one built by analogy with a form of Li₂MnGeS₄, in space group Pna2_1."]}, "run_times": {"this_property": ["HSE06 single point with band energies (16 atoms, 32 k-points, bands at 1 k-point, spin-polarised): 30 s on 16 vCPUs (Intel Xeon 6975P-C)."]}}